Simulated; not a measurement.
{"material": "YGa₂ on CdZnTe₂(110)", "family": "metallic compounds on III–V and II–VI semiconductors", "design": {"semiconductor": "CdZnTe2", "face": "(110)", "contact": "YGa2"}, "name": "YGa₂ on CdZnTe₂(110)", "semiconductor": "CdZnTe2", "semiconductor_face": "(110)", "contact": "YGa2", "contact_structure": "relaxed from COD 1523117", "contact_space_group": "P6/mmm", "spin": "none, so any magnetic order is left out", "terminating_element": null, "segregated_element": null, "method": "Periodic cells of alternating semiconductor and contact, each with two interfaces and its own orientation of the contact, which takes the strain. The learned potential PET-MAD chose each cell's endings and arrangement. Our DFT code then relaxed all but the semiconductor's middle in r²SCAN (PAW, 480 eV). A barrier joins r²SCAN's Fermi level to the bulk's HSE06 band edges through the electrostatic potential in that middle, with spin–orbit coupling in the valence edge. It and the interface energy are means of the cell's two interfaces. The interface energy is against the bulk semiconductor and the strained contact, whose strain energy is the learned potential's, at the chemical potentials given, which are in the middle of any range that is left free, and against the pure element for any added atoms. That with no reservoir has each cell at the potentials that favour it least, of those that the two crystals allow with the difference between the two mixed elements held as given. A relaxation has settled once its forces are under 0.12 eV/Å and the next step promises under 0.03 eV, or once they are under 0.35 eV/Å and two steps have gained under 0.03 eV.", "check_against_measurements": {"summary": "This method failed its comparison with measurements on such contacts. Against 47 published barriers of cleanly laid contacts on III–V crystals, nearly all pure metals and two on an antimony-covered face, it was 0.30 eV off (root mean square), and 0.19 eV too low on average. The difference between two contacts on one crystal was 0.22 eV off, which is worse than the 0.17 eV of predicting none, though the difference between two semiconductors under one metal did beat that. These compounds, the ordered alloys and interface energies are unchecked. So these values are this method's, and aren't known to be a real contact's.", "properties": {}}, "notes": ["every interface is clean and at 0 K; the search lets the outer 3 to 4 Å of each crystal mix, which for a reactive metal can take up most or all of the contact, as that may be only 11 Å thick", "the search is short and can miss the lowest arrangement, and the barriers have no image lowering or band bending", "the k-mesh is shifted to leave out the zone's centre, so states at a band's very edge aren't sampled; a negative barrier means that the Fermi level lies in the band, and its size is rough", "VASP supplied the band edges' small steps from the k-mesh to the true extrema, and the spin–orbit shift", "the two mixed elements' chemical potentials differ as the energies of formation of CdTe and ZnTe do, or as nearly as the contact allows", "CdZnTe₂ is an ordered crystal, which stands for the alloy with equal parts", "a parent compound's calculated gap is 0.2 to 0.4 eV too narrow, so this crystal's is probably narrower than the real alloy's", "the comparison with measurements above has no II–VI crystal; in a separate one, electron barriers on ZnS, ZnTe and CdTe were nearly 0.4 eV too low"], "caution": "Some of these results are doubtful; see the notes after them.", "electron_barrier_eV": 0.29, "hole_barrier_eV": 1.18, "hse06_band_gap_eV": 1.48, "interface_energy_J_per_m2": 0.22, "interface_energy_with_no_reservoir_J_per_m2": 1.08, "values_are": "means over the cells", "cells_without_a_result": 0, "barrier_standard_error_eV": 0.14, "barrier_standard_error_is": "from the 0.14 eV by which such a contact's cells usually scatter", "chemical_potentials_against_the_elements_eV": {"Cd": -0.56, "Zn": -0.56, "Te": -0.56, "Y": -1.18, "Ga": -0.59}, "cells": [{"contact_face": "(10-11)", "contact_strains_percent": [-0.1, -6.8], "area_angstrom2": 85.5, "formula": "Cd20Ga32Te45Y21Zn19", "electron_barrier_eV": 0.29, "hole_barrier_eV": 1.18, "interface_energy_J_per_m2": 0.22, "k_mesh": [4, 2, 1], "largest_force_eV_per_angstrom": 0.111, "relaxation_settled": true, "thickest_mixed_layer_angstrom": 1.7, "contact_atoms": 53, "contact_atoms_over_3.6_angstrom_from_the_semiconductors": 34, "structure_from_the_learned_potential": {"lattice_angstrom": [[4.468, 6.376, 0.0], [-8.936, 6.376, 0.0], [-3.333, 1.522, 44.955]], "species": ["Y", "Y", "Y", "Y", "Ga", "Ga", "Ga", "Ga", "Ga", "Ga", "Ga", "Ga", "Y", "Y", "Y", "Y", "Te", "Te", "Te", "Cd", "Cd", "Te", "Te", "Te", "Te", "Zn", "Te", "Zn", "Zn", "Cd", "Te", "Cd", "Te", "Te", "Cd", "Zn", "Te", "Zn", "Te", "Zn", "Te", "Te", "Cd", "Te", "Cd", "Te", "Cd", "Zn", "Te", "Zn", "Te", "Zn", "Te", "Te", "Cd", "Te", "Cd", "Te", "Cd", "Zn", "Te", "Zn", "Te", "Zn", "Te", "Te", "Cd", "Te", "Cd", "Te", "Cd", "Zn", "Te", "Zn", "Te", "Zn", "Te", "Te", "Cd", "Te", "Cd", "Te", "Cd", "Zn", "Zn", "Zn", "Te", "Te", "Te", "Te", "Te", "Cd", "Cd", "Cd", "Te", "Te", "Y", "Te", "Te", "Zn", "Te", "Ga", "Y", "Y", "Y", "Y", "Ga", "Ga", "Ga", "Ga", "Ga", "Ga", "Ga", "Y", "Y", "Y", "Y", "Ga", "Ga", "Ga", "Ga", "Ga", "Ga", "Ga", "Ga", "Y", "Y", "Y", "Y", "Ga", "Ga", "Ga", "Ga", "Ga", "Ga", "Ga", "Ga"], "cartesian_positions_angstrom": [[-3.258, 5.085, -19.812], [2.342, 3.503, -19.812], [0.129, 0.331, -19.561], [-1.027, 8.292, -19.556], [-0.113, 5.33, -19.172], [-2.444, 2.2, -19.075], [-5.693, 6.742, -19.007], [-3.648, 9.988, -18.901], [-1.802, 5.953, -17.557], [-6.843, 8.209, -17.442], [-3.451, 3.649, -17.216], [-5.456, 10.611, -17.125], [-0.423, 3.279, -17.127], [1.554, 6.541, -16.984], [-6.395, 4.712, -16.801], [-3.95, 7.731, -16.794], [0.077, 0.404, -16.208], [-0.926, 8.107, -16.203], [-4.067, 9.936, -14.765], [-6.786, 8.922, -14.761], [-2.443, 3.42, -14.669], [-4.466, 5.492, -14.584], [0.34, 4.781, -14.539], [2.171, 7.924, -12.451], [-2.168, 7.945, -12.436], [-0.067, 6.408, -12.242], [-6.719, 7.818, -12.202], [-4.354, 6.503, -12.13], [-0.076, 0.319, -11.791], [-2.156, 9.488, -10.13], [-0.026, 4.932, -10.048], [-2.254, 3.194, -10.084], [-4.467, 4.921, -10.027], [-4.456, 11.228, -9.985], [2.181, 3.231, -9.996], [-4.453, 6.376, -7.795], [-2.24, 7.86, -7.825], [-8.941, 6.381, -7.777], [-6.704, 7.83, -7.816], [-0.015, 6.394, -7.794], [2.233, 7.847, -7.854], [-4.468, 4.912, -5.585], [-2.234, 9.564, -5.585], [-4.468, 11.288, -5.585], [2.234, 3.188, -5.585], [0.0, 4.912, -5.585], [-2.234, 3.188, -5.585], [-4.468, 6.376, -3.351], [-2.234, 7.841, -3.351], [-8.936, 6.376, -3.351], [-6.702, 7.841, -3.351], [0.0, 6.376, -3.351], [2.234, 7.841, -3.351], [-4.468, 4.912, -1.117], [-2.234, 9.564, -1.117], [-4.468, 11.288, -1.117], [2.234, 3.188, -1.117], [0.0, 4.912, -1.117], [-2.234, 3.188, -1.117], [-4.468, 6.376, 1.117], [-2.234, 7.841, 1.117], [-8.936, 6.376, 1.117], [-6.702, 7.841, 1.117], [0.0, 6.376, 1.117], [2.234, 7.841, 1.117], [-4.468, 4.912, 3.351], [-2.234, 9.564, 3.351], [-4.468, 11.288, 3.351], [2.234, 3.188, 3.351], [0.0, 4.912, 3.351], [-2.234, 3.188, 3.351], [-4.468, 6.376, 5.585], [-2.234, 7.841, 5.585], [-8.936, 6.376, 5.585], [-6.702, 7.841, 5.585], [0.0, 6.376, 5.585], [2.234, 7.841, 5.585], [-4.484, 4.927, 7.764], [-2.223, 9.53, 7.844], [-4.459, 11.232, 7.774], [2.293, 3.076, 7.921], [-0.005, 4.788, 7.744], [-2.311, 3.158, 7.854], [-0.061, 6.699, 9.461], [-4.388, 6.482, 9.893], [-4.403, 12.544, 10.042], [2.271, 7.681, 10.041], [-6.698, 7.809, 10.248], [-2.192, 7.971, 10.24], [-4.005, 4.68, 11.811], [-4.56, 11.41, 12.358], [-2.136, 10.11, 12.42], [1.389, 8.398, 12.614], [-6.342, 9.227, 12.731], [0.396, 6.183, 14.344], [-0.972, 2.569, 14.428], [-2.649, 5.163, 14.471], [-4.499, 7.589, 14.587], [-0.869, 9.796, 15.091], [-6.709, 8.989, 15.396], [-4.039, 11.95, 16.094], [-0.476, 7.605, 16.707], [2.439, 7.29, 16.768], [0.105, 4.23, 16.834], [-5.45, 5.843, 16.991], [-3.22, 8.993, 16.993], [-2.327, 5.896, 17.339], [-5.815, 10.343, 17.347], [-7.604, 7.76, 17.43], [-0.429, 2.199, 18.903], [1.893, 5.32, 18.957], [-1.228, 9.981, 18.944], [-3.652, 6.916, 19.122], [-3.91, 11.879, 19.539], [-0.582, 7.087, 19.626], [-2.802, 3.958, 19.654], [-6.146, 8.672, 19.772], [-5.306, 5.618, 20.254], [-2.981, 8.919, 20.224], [0.333, 4.043, 20.246], [2.6, 7.214, 20.215], [1.118, 8.29, 21.762], [-1.119, 5.113, 21.848], [-6.749, 6.673, 21.884], [-4.443, 9.906, 21.844], [-0.24, 2.049, 22.486], [1.994, 5.236, 22.45], [-3.561, 6.868, 22.435], [-1.334, 10.061, 22.459], [-2.672, 3.778, 23.034], [-0.408, 7.043, 23.043], [-6.01, 8.62, 23.06], [-3.855, 11.778, 23.136], [3.565, 6.383, 24.746], [1.444, 3.239, 24.679], [-4.084, 4.85, 24.645], [-1.803, 8.106, 24.674]]}, "structure_relaxed_in_r2scan": {"lattice_angstrom": [[4.468, 6.376, 0.0], [-8.936, 6.376, 0.0], [-3.505, 1.608, 44.919]], "species": ["Y", "Y", "Y", "Y", "Ga", "Ga", "Ga", "Ga", "Ga", "Ga", "Ga", "Ga", "Y", "Y", "Y", "Y", "Te", "Te", "Te", "Cd", "Cd", "Te", "Te", "Te", "Te", "Zn", "Te", "Zn", "Zn", "Cd", "Te", "Cd", "Te", "Te", "Cd", "Zn", "Te", "Zn", "Te", "Zn", "Te", "Te", "Cd", "Te", "Cd", "Te", "Cd", "Zn", "Te", "Zn", "Te", "Zn", "Te", "Te", "Cd", "Te", "Cd", "Te", "Cd", "Zn", "Te", "Zn", "Te", "Zn", "Te", "Te", "Cd", "Te", "Cd", "Te", "Cd", "Zn", "Te", "Zn", "Te", "Zn", "Te", "Te", "Cd", "Te", "Cd", "Te", "Cd", "Zn", "Zn", "Zn", "Te", "Te", "Te", "Te", "Te", "Cd", "Cd", "Cd", "Te", "Te", "Y", "Te", "Te", "Zn", "Te", "Ga", "Y", "Y", "Y", "Y", "Ga", "Ga", "Ga", "Ga", "Ga", "Ga", "Ga", "Y", "Y", "Y", "Y", "Ga", "Ga", "Ga", "Ga", "Ga", "Ga", "Ga", "Ga", "Y", "Y", "Y", "Y", "Ga", "Ga", "Ga", "Ga", "Ga", "Ga", "Ga", "Ga"], "cartesian_positions_angstrom": [[-3.227, 5.075, -19.844], [2.368, 3.471, -19.845], [0.169, 0.332, -19.619], [-0.975, 8.273, -19.611], [-0.187, 5.384, -19.274], [-2.49, 2.239, -19.181], [-5.787, 6.854, -19.159], [-3.687, 10.101, -19.024], [-1.78, 5.937, -17.539], [-6.84, 8.153, -17.41], [-3.439, 3.672, -17.274], [-5.486, 10.621, -17.2], [-0.389, 3.289, -17.142], [1.519, 6.594, -17.01], [-6.405, 4.763, -16.849], [-3.94, 7.743, -16.853], [0.004, 0.381, -16.306], [-0.955, 8.172, -16.28], [-4.11, 9.972, -14.84], [-6.801, 8.924, -14.792], [-2.473, 3.394, -14.738], [-4.476, 5.507, -14.613], [0.311, 4.802, -14.542], [2.181, 7.917, -12.453], [-2.145, 7.952, -12.455], [-0.061, 6.407, -12.223], [-6.727, 7.798, -12.219], [-4.328, 6.507, -12.163], [-0.084, 0.318, -11.777], [-2.143, 9.485, -10.158], [-0.023, 4.921, -10.032], [-2.258, 3.18, -10.113], [-4.455, 4.93, -10.034], [-4.456, 11.215, -9.978], [2.18, 3.212, -10.042], [-4.448, 6.381, -7.808], [-2.233, 7.868, -7.828], [-8.937, 6.38, -7.792], [-6.7, 7.838, -7.822], [-0.013, 6.395, -7.803], [2.236, 7.851, -7.85], [-4.468, 4.912, -5.585], [-2.234, 9.564, -5.585], [-4.468, 11.288, -5.585], [2.234, 3.188, -5.585], [0.0, 4.912, -5.585], [-2.234, 3.188, -5.585], [-4.468, 6.376, -3.351], [-2.234, 7.841, -3.351], [-8.936, 6.376, -3.351], [-6.702, 7.841, -3.351], [0.0, 6.376, -3.351], [2.234, 7.841, -3.351], [-4.468, 4.912, -1.117], [-2.234, 9.564, -1.117], [-4.468, 11.288, -1.117], [2.234, 3.188, -1.117], [0.0, 4.912, -1.117], [-2.234, 3.188, -1.117], [-4.468, 6.376, 1.117], [-2.234, 7.841, 1.117], [-8.936, 6.376, 1.117], [-6.702, 7.841, 1.117], [0.0, 6.376, 1.117], [2.234, 7.841, 1.117], [-4.468, 4.912, 3.351], [-2.234, 9.564, 3.351], [-4.468, 11.288, 3.351], [2.234, 3.188, 3.351], [0.0, 4.912, 3.351], [-2.234, 3.188, 3.351], [-4.468, 6.376, 5.585], [-2.234, 7.841, 5.585], [-8.936, 6.376, 5.585], [-6.702, 7.841, 5.585], [0.0, 6.376, 5.585], [2.234, 7.841, 5.585], [-4.457, 4.92, 7.754], [-2.198, 9.521, 7.871], [-4.428, 11.23, 7.758], [2.315, 3.08, 7.936], [0.003, 4.777, 7.73], [-2.296, 3.129, 7.902], [-0.026, 6.68, 9.468], [-4.372, 6.467, 9.903], [-4.314, 12.53, 10.043], [2.31, 7.635, 10.058], [-6.644, 7.837, 10.244], [-2.162, 7.941, 10.231], [-3.962, 4.609, 11.752], [-4.434, 11.424, 12.36], [-2.058, 10.053, 12.466], [1.384, 8.341, 12.66], [-6.301, 9.295, 12.775], [0.379, 6.094, 14.206], [-1.005, 2.549, 14.476], [-2.61, 5.144, 14.437], [-4.478, 7.527, 14.614], [-0.819, 9.717, 15.153], [-6.731, 8.972, 15.348], [-4.03, 11.912, 16.163], [-0.488, 7.437, 16.634], [2.452, 7.241, 16.793], [0.074, 4.26, 16.861], [-5.474, 5.84, 16.984], [-3.227, 8.967, 16.992], [-2.391, 5.867, 17.315], [-5.85, 10.291, 17.325], [-7.588, 7.795, 17.389], [-0.341, 2.142, 18.974], [1.985, 5.244, 19.061], [-1.206, 9.941, 18.979], [-3.619, 6.876, 19.17], [-3.959, 11.913, 19.561], [-0.618, 7.094, 19.62], [-2.839, 3.977, 19.676], [-6.186, 8.689, 19.81], [-5.434, 5.672, 20.127], [-3.108, 9.006, 20.108], [0.2, 4.138, 20.123], [2.445, 7.318, 20.083], [1.18, 8.228, 21.9], [-1.061, 5.062, 21.947], [-6.676, 6.627, 21.97], [-4.373, 9.82, 21.989], [-0.319, 2.12, 22.45], [1.899, 5.282, 22.436], [-3.648, 6.899, 22.409], [-1.423, 10.107, 22.446], [-2.906, 3.947, 22.864], [-0.654, 7.177, 22.876], [-6.261, 8.764, 22.904], [-4.077, 11.939, 22.922], [3.561, 6.402, 24.783], [1.447, 3.261, 24.783], [-4.13, 4.861, 24.708], [-1.823, 8.082, 24.758]]}}], "notes_on_the_results": {"notes": ["in cell 1 the two interfaces together are rich in the semiconductor's anions, as the search could choose among a face's endings and add atoms; a real contact with fewer to draw on could have another barrier", "in its cell the two crystals have mixed, so the interface isn't abrupt: the barrier there is that of the mixed layer found, and not of the contact's own crystal and face, and the interface energy includes the heat of that reaction, as far as this thin cell and short search let it go", "the search could add or remove atoms at the chemical potentials given, as if from a reservoir, and the interface energy includes what that gained; had the two crystals been their only source, with pure elements left over or the alloy's proportions shifted, the same cells would give 1.08 J/m², or less if those elements reacted in turn"]}, "run_times": ["structure search with the learned potential PET-MAD (137 atoms): 639 s on 16 vCPUs (AMD EPYC).", "r²SCAN relaxation in our DFT code (137 atoms): 412 s on 16 vCPUs (AMD EPYC).", "r²SCAN single point in our DFT code (137 atoms): 196 s on 60 vCPUs (AMD EPYC)."]}